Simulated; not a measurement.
{"formula": "TaVC", "space_group": "P3m1", "property": "optical response and colour of a metal", "method": {"name": "r²SCAN", "program": "dft", "known_error": "In our tests on 21 metals, its reflectance near 633 nm missed the measured one by 4 percentage points in the median, but by 19 to 28 in copper, TiN and AuAl₂, and in an earlier test by 38 in VN."}, "notes": ["The spectrum is that of independent particles, without local fields or spin–orbit coupling. The free electrons' damping isn't calculated, but taken as 0.1 eV. The transitions between bands are smeared by 0.1 eV, and their lifetimes, which would smooth peaks and dips, are left out.", "A reflectance is a flat surface's at normal incidence, and the colour is that of its mirror reflection in daylight. They and ε are means over polarisations. The film is free-standing and has that mean ε, and the sunlight is AM1.5G. The sphere is far smaller than the wavelength, and a value for a range is a mean over photon energy.", "The lowest plasmon is taken as the first energy at which ε₁ rises through zero with an ε₂ under 2, or under 5 if that zero is sharp. The strongest peak of energy loss can lie far higher. Over 8 eV ε₁ often grazes zero, so the plasmon can be many eV wide, and another zero could have counted. Its energy hasn't been tested against measurement."], "structure": {"cell": {"a": 3.01, "c": 4.723}, "sites": [["Ta", "1a", 0, 0, 0], ["V", "1b", "1/3", "2/3", 0.4948], ["C", "1c", "2/3", "1/3", 0.7241]], "relaxed_in": "r²SCAN", "starting_structure": "a calculated one from the Alexandria database"}, "values": {"unscreened_plasma_energy_of_free_electrons_eV": 2.93, "least_unscreened_plasma_energy_over_polarisations_eV": 2.85, "polarisation_of_plasmon_and_onset": "none, as they are those of the mean ε", "lowest_plasmon_eV": 11.81, "interband_onset_eV": null, "reflectance_percent": {"450 nm": 50, "550 nm": 51, "633 nm": 52, "650 nm": 53}, "permittivity_at_633_nm": {"ε1": 5.0, "ε2": 22}, "interband_ε2": {"0.5 eV": 65, "0.75 eV": 50, "1 eV": 38, "1.25 eV": 30, "1.5 eV": 27, "2 eV": 22, "3 eV": 19, "5 eV": 11}, "colour_CIELAB": {"L*": 77, "a*": -1, "b*": 1, "C*": 1}, "sunlight_absorbed_by_an_opaque_piece_percent": 44, "daylight_through_a_10_nm_film_percent": 20, "width_of_hyperbolic_range_eV": 0.0, "absorption_of_a_small_sphere_in_water_um2_per_um3": {"400 to 700 nm": 11, "700 to 1350 nm": 4.4}, "mean_interband_ε2_from_800_to_2500_nm": 40}, "ground_state": {"method": "r²SCAN", "program": "dft", "energy_above_hull_meV_per_atom": 58, "magnetic_order": "none"}, "notes_on_the_results": {"notes": ["The free electrons' plasma energy is 2.93 eV (2.8 across c and 3.1 along c). The mean ε₁ first rises through zero at 0.35 eV, but with an ε₂ of 90 that is too damped to count as a plasmon. The lowest zero that is sharp, or has little loss, is the plasmon at 11.81 eV.", "Up to 8 eV, the mean ε₂ of the transitions between bands has a local peak of 10 at 6.3 eV. It is already over 1 at 0.3 eV, the lowest energy that is looked at, so no onset is given. A clear window, in which it stays under 1 just above the plasmon, is looked for only where the plasmon lies under 5 eV.", "At 633 nm, depending on the polarisation, it reflects 54% across c and 49% along c, a contrast of 5 points.", "The absorption of a small sphere of it in water has no strong, clear peak between 0.5 and 5 eV, but rises to 45 μm² per μm³ by 5 eV. The sphere's plasmon needs ε₁ near −3.5 and a small ε₂.", "From 3.56 eV to 4.77 eV, ε₁ is negative for one polarisation and positive for another, and that is the widest of several such stretches. But to count as hyperbolic it has to be larger in size than ε₂ in both, and no such range is 0.05 eV wide. Within that stretch it comes nearest at 3.99 eV, where ε is −4.1 + 12i across c and 3.9 + 12i along c."]}, "run_times": {"this_property": ["r²SCAN single point with independent-particle optics (3 atoms, 1,764 k-points, 23 empty bands): 5.6 min on 4 vCPUs (AMD EPYC)."]}}